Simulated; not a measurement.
{"formula": "Cu3AlSe4", "space_group": "I-42m", "property": "orbital make-up of the electronic states", "method": {"name": "r²SCAN, with Löwdin's projections of the states", "program": "our DFT code", "known_error": "In our tests on 61 crystals, our DFT code and VASP agreed within 0.05 eV on a centre and 1 point on a share nine times in ten, but another choice of orbitals often changes a share by 10 to 60% of itself, and typically moves a centre by 0.1 eV, or by 0.3 for an early metal's d and 0.7 for a metal's p."}, "notes": ["Our DFT code projects the states on free atoms' orbitals, made orthogonal by Löwdin's method, and our own script averages over energy, so counts and shares are approximate.", "A shell's centre is the mean energy of the middle 80% of its filled states, over all its element's atoms, and its marks are the means around their 10% and 90% points. Its count includes its share of the bonds, so a formally empty shell has one too.", "Energies are from the Fermi level, and states are counted down to −12 eV, or −17 for Al 3p and Se 4p. A shell may have gaps between its marks, so its centre is a mean and needn't be a level. Weight in a distant band can pull a mark far out, and the centre too.", "Densities of states are of both spins, and are converged to about 5%, except beside narrow peaks and in dips. Those at the Fermi level are averaged over about 0.1 eV, so beside a steep edge they take in its tail.", "The rest of the states lies in shells that aren't named, such as most elements' outer s, or in no orbital, as between the atoms. Most metals' empty p shells aren't projected on, so their neighbours' counts and shares take in part of that weight.", "These states are calculated without spin–orbit coupling, which would split Se 4p."], "values": {"filled_shells": {"Cu 3d": {"electrons_per_atom": 9.6, "centre_eV": -2.29, "lower_mark_eV": -3.7, "upper_mark_eV": -1.0}, "Al 3p": {"electrons_per_atom": 1.7, "centre_eV": null, "lower_mark_eV": null, "upper_mark_eV": -1.3}, "Se 4p": {"electrons_per_atom": 4.7, "centre_eV": -3.31, "lower_mark_eV": -5.3, "upper_mark_eV": -0.6}}, "states_at_the_fermi_level_per_eV_per_atom": 0.76, "mean_states_per_eV_per_atom_in_ranges_from_the_fermi_level": {"−1.5 to 0 eV": 0.95, "−0.3 to 0 eV": 0.68, "0 to 0.3 eV": 0.6, "0 to 1.5 eV": 0.17}, "shares_at_the_fermi_level_percent": {"Se 4p": 57, "Cu 3d": 38, "Al 3p": 1, "the rest": 4}, "states_at_the_fermi_level_per_eV_per_atom_of_its_element": {"Cu 3d": 0.77, "Al 3p": 0.067, "Se 4p": 0.87}}, "structure": {"cell": {"a": 5.489, "c": 11.127}, "sites": [["Cu", "2a", 0, 0, 0], ["Cu", "4d", 0, 0.5, 0.25], ["Al", "2b", 0, 0, 0.5], ["Se", "8i", 0.2482, 0.2482, 0.1256]], "relaxed_in": "r²SCAN", "starting_structure": "a calculated one from the Alexandria database"}, "ground_state": {"method": "r²SCAN", "program": "our DFT code", "energy_above_hull_meV_per_atom": 3, "magnetic_order": "none"}, "notes_on_the_results": {"notes": ["Part of Al 3p lies far down, among the s bands, which pull its lower mark down to −13.5 eV, and can pull its centre too, which comes out at −6.39 eV, so neither is given as a value.", "Within 1.5 eV of the Fermi level the density of states, per eV and atom and averaged over about 0.1 eV, is highest (1.33) at −1.40 eV. It stays above half of that from −2.43 to −0.43 eV, which reaches beyond those 1.5 eV. Within 1.5 eV of the Fermi level it is lowest (0.000) at the upper end of that range."]}, "run_times": {"this_property": ["Our DFT code, r²SCAN single point with density of states (8 atoms, 7×7×7 k-mesh, 14×14×14 k-mesh for the density of states): 27 s on 16 vCPUs (AMD EPYC)."]}}